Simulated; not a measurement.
{"formula": "Y6SnBi2Te3", "space_group": "C2/m", "property": "optical response and colour of a metal", "method": {"name": "r²SCAN+rVV10", "program": "dft", "known_error": "In our tests on 21 metals, its reflectance near 633 nm missed the measured one by 4 percentage points in the median, but by 19 to 28 in copper, TiN and AuAl₂, and in an earlier test by 38 in VN."}, "notes": ["The spectrum is that of independent particles, without local fields or spin–orbit coupling. The free electrons' damping isn't calculated, but taken as 0.1 eV. The transitions between bands are smeared by 0.1 eV, and their lifetimes, which would smooth peaks and dips, are left out.", "A reflectance is a flat surface's at normal incidence, and the colour is that of its mirror reflection in daylight. They and ε are means over polarisations. The film is free-standing and has that mean ε, and the sunlight is AM1.5G. The sphere is far smaller than the wavelength, and a value for a range is a mean over photon energy.", "The lowest plasmon is taken as the first energy at which ε₁ rises through zero with an ε₂ under 2, or under 5 if that zero is sharp. The strongest peak of energy loss can lie far higher. Over 8 eV ε₁ often grazes zero, so the plasmon can be many eV wide, and another zero could have counted. Its energy hasn't been tested against measurement."], "values": {"unscreened_plasma_energy_of_free_electrons_eV": 3.78, "polarisation_of_plasmon_and_onset": "none, as they are those of the mean ε", "lowest_plasmon_eV": 15.32, "interband_onset_eV": null, "reflectance_percent": {"450 nm": 36, "550 nm": 36, "633 nm": 35, "650 nm": 35}, "permittivity_at_633_nm": {"ε1": 8.2, "ε2": 9.1}, "interband_ε2": {"0.5 eV": 2.4, "0.75 eV": 0.77, "1 eV": 2.5, "1.25 eV": 4.5, "1.5 eV": 5.7, "2 eV": 9.0, "3 eV": 9.6, "5 eV": 9.3}, "colour_CIELAB": {"L*": 66, "a*": 0, "b*": -1, "C*": 1}, "sunlight_absorbed_by_an_opaque_piece_percent": 62, "daylight_through_a_10_nm_film_percent": 41, "width_of_hyperbolic_range_eV": 0.0, "absorption_of_a_small_sphere_in_water_um2_per_um3": {"400 to 700 nm": 13, "700 to 1350 nm": 8.9}, "mean_interband_ε2_from_800_to_2500_nm": 3.0}, "structure": {"cell": {"a": 19.146, "b": 4.397, "c": 8.782, "beta": 103.07}, "sites": [["Y", "4i", 0.1613, 0, 0.0828], ["Y", "4i", 0.1672, 0, 0.5808], ["Y", "4i", 0.5001, 0, 0.238], ["Sn", "2a", 0, 0, 0], ["Bi", "4i", 0.3332, 0, 0.6661], ["Te", "2c", 0, 0, 0.5], ["Te", "4i", 0.3313, 0, 0.1664]], "relaxed_in": "r²SCAN+rVV10", "starting_structure": "a calculated one from the Alexandria database"}, "ground_state": {"method": "r²SCAN+rVV10", "program": "dft", "energy_above_hull_meV_per_atom": 9, "magnetic_order": "none"}, "notes_on_the_results": {"notes": ["The mean ε₁ first rises through zero at 1.01 eV, but with an ε₂ of 3.9 that is too damped to count as a plasmon. With such a loss a zero counts only if its width is under a fifth of its energy, and this one's width is 0.25 eV, which depends on the assumed damping. The lowest zero that is sharp, or has little loss, is the plasmon at 15.32 eV.", "Up to 8 eV, the mean ε₂ of the transitions between bands has a local peak of 10 at 4.3 eV. It is already over 1 at 0.3 eV, the lowest energy that is looked at, so no onset is given. A clear window, in which it stays under 1 just above the plasmon, is looked for only where the plasmon lies under 5 eV.", "Between 0.5 and 5 eV, a small sphere of it in water absorbs with its most prominent peak at 0.93 eV, where its cross-section for each volume is 28 μm² per μm³ and ε is −3.7 + 2.4i for the polarisation that absorbs most. By 5 eV that cross-section has risen further, to 48. The sphere's plasmon needs ε₁ near −3.5 and a small ε₂.", "From 5.19 eV to 5.77 eV, ε₁ is negative for one polarisation and positive for another. But to count as hyperbolic it has to be larger in size than ε₂ in both, and no such range is 0.05 eV wide. Within that stretch it comes nearest at 5.52 eV, where ε is −0.85 + 8.6i at 47° from a and 0.68 + 7.7i at 34° from c."]}, "run_times": {"this_property": ["r²SCAN+rVV10 single point with independent-particle optics (12 atoms, 200 k-points, 100-point k-mesh for the optics, 207 bands, k·p interpolation between the k-points): 87 s on 16 vCPUs (AMD EPYC)."]}}